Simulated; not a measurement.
{"formula": "CuSbF5", "space_group": "C2/c", "property": "effective masses", "method": {"name": "r²SCAN+rVV10 without spin–orbit coupling or phonons, as the bare bands' conductivity masses, averaged over each edge's carriers at 300 K", "program": "The DFT code and BoltzTraP2 26.3.1"}, "notes": ["A carrier's mass is the harmonic mean over directions.", "The distance to the next band is the least at one k-point, among the states within 0.1 eV of the edge.", "The moments are held in their order, which a real crystal may have lost at 300 K. Another order, even of nearly the same energy, can halve or double a heavy mass.", "Coordinates of k are in the reciprocal axes of the conventional cell.", "The remaining notes are on the crystal's structure and ground state.", "Without a U, the gap in r²SCAN+rVV10 of a compound with moments on an open d shell can be several times too narrow.", "r²SCAN+rVV10 can choose the wrong magnetic order, or give one to a crystal that really has none."], "caution": "Some of these results are doubtful; see the notes after them.", "structure": {"cell": {"a": 7.799, "b": 7.094, "c": 7.483, "beta": 107.61}, "sites": [["Cu", "4a", 0, 0, 0], ["Sb", "4e", 0, 0.4872, 0.25], ["F", "4e", 0, 0.0489, 0.25], ["F", "8f", -0.0669, 0.3193, 0.9042], ["F", "8f", 0.2469, -0.0634, 0.5684]], "relaxed_in": "r²SCAN+rVV10", "starting_structure": "a calculated one from the Alexandria database"}, "values": {"electron_mass_mₑ": 16, "electron_masses_by_direction_mₑ": {"at 11° from c": 8.8, "at 11° from the normal to the bc plane": 20, "along b": 40}, "electron_density_of_states_mass_mₑ": 14, "effective_density_of_conduction_states_at_300_K_per_cm3": 1.3e+21, "conduction_bottom_at": "zone-boundary point k = (0, 0, 0.5)", "distance_to_the_next_conduction_band_of_its_spin_eV": 2.71, "hole_mass_mₑ": 7.0, "hole_masses_by_direction_mₑ": {"at 2° from [101]": 4.8, "along b": 8.3, "along [10−1]": 9.7}, "hole_density_of_states_mass_mₑ": 5.1, "effective_density_of_valence_states_at_300_K_per_cm3": 2.9e+20, "valence_top_at": "zone-boundary point k = (1, 0, 0)", "distance_to_the_next_valence_band_of_its_spin_eV": 0.31}, "ground_state": {"method": "r²SCAN+rVV10", "program": "dft", "energy_above_hull_meV_per_atom": 44, "magnetic_order": "antiferromagnetic"}, "notes_on_the_results": {"notes": ["HSE06 puts the conduction bottom at Γ, so the electrons' masses may differ from these.", "The gap of these bands, 1.76 eV, is well under HSE06's, 4.52, but HSE06 can overstate the gaps of such compounds, so either may be the nearer.", "The remaining notes are on the crystal's structure and ground state.", "The crystal's relaxation moved far from the starting structure."], "on_the_method": {"known_error": "We have no test on magnets or on bands as narrow as its electrons' and holes', whose masses depend strongly on the functional, and whose real carriers often hop as small polarons."}}, "run_times": {"this_property": ["r²SCAN+rVV10 single point with band energies, 4 runs (14 atoms, 192 k-points, spin-polarised): from 28 s (bands at 152 k-points) to 42 s (bands at 302 k-points) on 16 vCPUs (AMD EPYC), summing to 2.4 min.", "BoltzTraP2, band interpolation and Boltzmann transport (14 atoms, 6 bands, 414 irreducible k-points): 6 s on 4 vCPUs (Intel Xeon).", "Together these used 39 vCPU-minutes."]}}